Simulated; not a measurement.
{"formula": "Mg2CdS3", "space_group": "Fdd2", "property": "point defect", "of": {"defect": "interstitial H"}, "method": {"name": "r²SCAN supercell at one k-point, searched from several starting structures in PBEsol, corrected for its size, and set against HSE06's band edges", "program": "VASP 6.6.1, with our DFT code for the band edges and the permittivity, and pydefect 0.10.1 for the correction", "known_error": "Hydrogen's levels were 0.07 eV from measured ones on average in eight semiconductors, though in wide gaps it came out deep where a shallow state is also seen; formation energies were 0.5 eV off for Schottky and Frenkel pairs, nearly all in halides, and a like calculation of neutral oxygen vacancies was 0.8 eV off."}, "notes": ["Charges from +1 to −1 were calculated, in a supercell of 72 atoms whose images lie 11.5 Å apart. There, at one mean-value k-point, away from Γ, VASP relaxed eleven defect structures with PBEsol, and then, with r²SCAN, the best at each charge that the defect held. A relaxation stops, often at its first step in the second functional, once it is predicted to gain under 4 meV more in the first or 8 meV in the second, and that gain is counted. One that runs out of steps may have up to 50 meV left. The size correction (after Kumagai and Oba) uses a static permittivity of 7.0 to 7.1 by axis.", "Only its likeliest places were calculated, so a lower one may have been missed. Only the nearest neighbours are listed, so longer bonds may be left out. HSE06 often makes so wide a gap too narrow, by a few tenths of an eV or, in the widest, by over 2 eV, so levels may lie further from one edge or both than is given, and one just inside the true gap may be missed. The edges' error also passes into the formation energies of charged states, and of those with a shallow or localised carrier.", "The remaining notes are on the crystal's structure and ground state.", "The gap in r²SCAN is typically 20 to 30% too narrow, by our tests."], "values": {"host_band_gap_eV": 3.57, "stable_charges": [1, -1], "transition_levels": [{"charges": "+1/-1", "above_valence_band_eV": 2.38, "below_conduction_band_eV": 1.19}], "formation_energy_with_fermi_level_at_valence_band_top_eV": {"+1": -0.23, "-1": 4.53}, "formation_energy_with_fermi_level_in_mid_gap_eV": 1.56, "growth_for_these_energies": {"favours_the_defect": "most", "chemical_potentials_from_elements_at_0_K_eV": {"H": -0.71}, "in_equilibrium_with": ["H₂ gas at 1000 K and 1 bar"]}}, "structure": {"cell": {"a": 8.102, "b": 24.308, "c": 11.464}, "sites": [["Mg", "8a", 0, 0, 0], ["Mg", "8a", 0, 0, 0.4994], ["Mg", "16b", 0.0008, 0.166, 0.4989], ["Cd", "16b", 0.0007, 0.3319, 0.4992], ["S", "16b", 0.0003, 0.2464, 0.3703], ["S", "16b", 0.0077, 0.0814, 0.8751], ["S", "16b", 0.0073, 0.4171, 0.8775]], "relaxed_in": "r²SCAN", "starting_structure": "a calculated one from the Alexandria database"}, "ground_state": {"method": "r²SCAN", "program": "our DFT code", "energy_above_hull_meV_per_atom": 21, "magnetic_order": "none"}, "notes_on_the_results": {"notes": ["Aligned by the mean electrostatic potential, HSE06's valence-band top lies 0.42 eV below r²SCAN's, and its conduction-band bottom 0.08 eV above r²SCAN's, whose gap is 3.07 eV with the supercell's settings. Unless it is said below, a deep level stays put while those edges move, so its depth changes by that edge's shift.", "The level (+1/−1) takes more than one electron at once (negative U), and there the charge 0 lies 0.24 eV higher with its electron self-trapped (and its self-interaction taken out).", "At a charge of +1, it has 1 S at 1.34 Å. At a charge of −1, it has 3 Mg at 2.11 Å and 1 Cd at 2.28 Å.", "The following capture's numbers are only for information, and aren't settled, since one of its two states is never stable. At a charge of 0 the defect can capture a hole from the valence-band top, which frees 2.62 eV. The atoms then rearrange, by 6.6 amu^½ Å in mass-weighted distance, and give 1.15 eV to phonons, so the emission peaks at 1.47 eV. Of that relaxation, 0.16 eV is the correction for the cell's size, mostly for the ions' polarisation beyond it. The motion and its forces are only those within the cell. An atom moves by 1.5 Å or more, so that distance is too long if a like site lies nearer. By the forces that set off that motion, the phonons' mean energy is 153 meV, and so the Huang–Rhys factor is 7.6. That makes the band 0.99 eV wide at half its height in the cold, and 0.99 eV at 300 K. The two states' parabolas cross 0.47 eV up, which is the classical barrier to capture without light. Any error in HSE06's gap passes into these energies. This capture is at the level (+1/0), 2.62 eV above the valence-band top and 0.95 eV below the conduction-band bottom. That isn't among the levels above, since the state at a charge of 0 misses being stable by 0.24 eV where it comes nearest. In that state the electron traps itself. 36% of its orbital is on one S, with 25% on one Cd, 12% on one H and 13% in all on two more S, up to 4.8 Å away. The first S's bond to H, of 1.34 Å, lengthens by 0.29 Å, its 2 bonds to Mg, of 2.54 Å, shorten by 0.11 Å, and its bond to Cd, of 2.70 Å, lengthens by 0.81 Å. The S moves 0.86 Å relative to those neighbours.", "With the Fermi level at the valence-band top, the formation energy is 2.40 eV at a charge of 0. By these runs that charge is never stable.", "H₂ is taken as no richer than at 1000 K and 1 bar, and all else is at 0 K. Steam and hydrogen's other gaseous compounds are counted only as solids at 0 K, so in a crystal that hydrogen reduces easily the true formation energy is higher. With the Fermi level less than 0.23 eV above the valence-band top its energy is below zero, so it would form until it had pushed the Fermi level back."]}, "run_times": {"this_property": ["Our DFT code, r²SCAN single point (24 atoms, 25 k-points): 18 s on 4 vCPUs (Intel Xeon 6975P-C).", "Our DFT code, HSE06 single point (24 atoms, 15 k-points): 1.9 min on 16 vCPUs (Intel Xeon).", "Our DFT code, r²SCAN single point with band energies (24 atoms, 32 k-points, bands at 4 k-points): 29 s on 4 vCPUs (Intel Xeon 6975P-C).", "Our DFT code, r²SCAN DFPT Γ-point phonons, permittivity and Born charges with their ground state (24 atoms, 25 k-points, further k-points of its own for the field's response): 98 s on 16 vCPUs (AMD EPYC).", "pydefect, finite-size charge corrections, 18 runs: 2 to 3 s each on 4 vCPUs (AMD EPYC), summing to 45 s.", "Its runs, timed or not, include those on the perfect crystal, and any on an element, but not those behind its hull of competing phases."]}}